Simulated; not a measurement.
{"formula": "MgBi2", "space_group": "Cmcm", "property": "one free layer's structure and bands, and the energy to peel it off the crystal", "method": {"name": "r²SCAN+rVV10", "program": "dft", "known_error": "In our tests its exfoliation energies lay within the wide scatter of measurements for three crystals and 35% under the one measurement for a fourth, and of gapless layers only graphene has been compared, whose work function it put 0.3 eV too low."}, "notes": ["Energies are for each Å² that the layer has in the crystal.", "The layer's values leave out spin–orbit coupling.", "The layer was relaxed with about 14 Å of vacuum between its images, keeping its symmetry, and wasn't tested for distortions or unstable vibrations. Its cell is converged to about 0.3% by its stress, with any steps made between relaxations in fixed cells.", "The space group and the ground state are the bulk crystal's, as are the sizes of the errors in the later notes, though their warnings about the method hold for the layer too."], "caution": "Some of these results are doubtful; see the notes after them.", "structure": {"free_layer": {"layer_group_in_its_standard_setting": "pmma", "cell": {"a": 3.404, "b": 5.801, "gamma": 90.0}, "columns": ["element", "x", "y", "height_Å"], "atoms": [["Mg", 0.0, 0.75, -0.809], ["Mg", 0.0, 0.25, 0.809], ["Bi", 0.5, 0.75, -3.272], ["Bi", 0.5, 0.25, -1.782], ["Bi", 0.5, 0.75, 1.782], ["Bi", 0.5, 0.25, 3.272]], "relaxed_in": "r²SCAN+rVV10"}, "bulk_crystal": {"cell": {"a": 3.447, "b": 17.556, "c": 5.54}, "sites": [["Mg", "4c", 0, 0.0612, 0.25], ["Bi", "4c", 0, 0.4143, 0.25], ["Bi", "4c", 0, 0.7078, 0.25]], "relaxed_in": "r²SCAN+rVV10", "starting_structure": "a calculated one from the Alexandria database"}}, "values": {"exfoliation_energy_meV_per_Å2": 41.5, "exfoliation_energy_meV_per_atom": 132, "exfoliation_energy_without_relaxing_the_layer_meV_per_Å2": 61.0, "exfoliation_energy_from_a_better_stacking_meV_per_Å2": 46.9, "layer_band_gap_eV": 0.0, "layer_states_at_fermi_level_per_eV_per_atom": 0.36, "layer_work_function_eV": 4.17, "layer_magnetic_order": "none", "layer_thickness_between_outermost_nuclei_Å": 6.54, "layer_strain_when_freed_percent": {"least": -1.2, "greatest": 4.7}, "layer_spacing_in_the_crystal_Å": 8.78, "shortest_contact_between_layers_Å": 3.58}, "ground_state": {"method": "r²SCAN+rVV10", "program": "dft", "energy_above_hull_meV_per_atom": 137, "magnetic_order": "none"}, "notes_on_the_results": {"notes": ["By an estimate from runs of rigid layers, the crystal would gain 5.4 meV/Å² by sliding its layers to another stacking.", "The shortest contact between the crystal's layers is Bi–Bi, which may be partly a chemical bond, unlike those in the van der Waals crystals of our tests.", "The remaining notes are on the crystal's structure and ground state.", "Another structure of this formula, one from the Materials Project in space group C2/m, lies 26 meV per atom below the crystal."]}, "run_times": {"this_property": ["r²SCAN+rVV10 single point, 20 runs (6 atoms, 1,280 k-points): 9 to 30 s each on 16 vCPUs (AMD EPYC), summing to 5.9 min.", "r²SCAN+rVV10 single point, 2 runs (6 atoms, 160 k-points, cell with vacuum): 21 to 29 s each on 4 vCPUs (AMD EPYC).", "r²SCAN+rVV10 relaxation in a fixed cell, 6 runs (6 atoms, 160 k-points, cell with vacuum): from 12 s (6 steps) to 17 s (4 steps) on 16 vCPUs (AMD EPYC), summing to 81 s.", "r²SCAN+rVV10 single point with band energies (6 atoms, 160 k-points, bands at 116 k-points, cell with vacuum): 13 s on 16 vCPUs (AMD EPYC).", "Together these used 2.0 vCPU-hours."]}}